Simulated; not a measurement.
{"formula": "CaCo4Sn4Ge2", "space_group": "I-42m", "property": "relaxed structure and formation energy", "method": {"name": "r²SCAN", "program": "dft", "known_error": "On magnetic metals in our tests, it missed measured formation enthalpies by 0.08 eV per atom and volumes by 2% on average. Its competing phases and elements may have used any of our builds. Put on one zero, their energies agreed within 0.13 meV per atom in nine of ten, but about one magnetic run in fifty ended in another state."}, "notes": ["A learned potential took the relaxation's first steps, and DFT finished it. No distortion of lower symmetry was looked for, except any that an order of spins or orbitals brings, so the crystal may be unstable against one.", "The values with spin–orbit coupling rest on a further run, with no atom moved and the spins started along c. All the others leave it out.", "The hull is built from a list of measured and predicted phases of these elements, in the same method. Most of those were relaxed by a learned potential and then loosely by DFT, which in a few left the potential's cell as it was.", "In our tests the cohesive energies of 22 transition metals missed by 0.4 eV per atom on average, and a compound carries its elements' errors in proportion.", "The states at the Fermi level are averaged over about 0.1 eV.", "Our list of phases has no other structure of this formula, so none was compared.", "r²SCAN puts the magnetic metals Cr, Fe and Co too low in energy beside many of their compounds, so one that has been made can seem unstable, most of all where that element is among its competing phases. In our tests, the formation energies of CoSb, Co₂P, Zr₂Co, HfCo₂, FeGe, FeSi and Cr₃Si lay about 0.1 to 0.2 eV per atom above measured ones, but those of Pt's alloys with Cr or Fe (CrPt₃, FePt, FePt₃ and Fe₃Pt) lay about as far below. r²SCAN puts grey tin, the reference for Sn, about 0.1 eV per atom too far below white tin, the metal (against the real difference in Mehl et al., arXiv:2010.07168). So a metal's formation energy can be about 0.1 eV too high for each Sn atom, as our fit to measured intermetallics also finds, with a wide scatter. That changes its energy above the hull only where elemental Sn is a competing phase."], "caution": "Some of these results are doubtful; see the notes after them.", "values": {"formation_energy_eV_per_atom": -0.121, "energy_above_hull_meV_per_atom": 66, "cohesive_energy_eV_per_atom": 3.92, "band_gap_eV": 0.0, "states_at_fermi_level_per_eV_per_atom": 0.43, "unenhanced_sommerfeld_coefficient_mJ_per_K2_per_mol_of_atoms": 1.01, "density_g_per_cm3": 7.77, "volume_Å3_per_atom": 17.41, "magnetic_order": "ferromagnetic", "kind_of_order_is_decided_in_this_method": false, "net_moment_μB_per_formula_unit": 0.36, "formation_energy_with_spin_orbit_eV_per_atom": -0.121, "band_gap_with_spin_orbit_eV": 0.0, "dimensions_of_bonding": 3, "is_polar": false, "nearest_neighbours_Å": {"Co–Ge": 2.44, "Co–Sn": 2.48, "Ca–Co": 2.99}, "neighbours": {"Ca": "4 Co at 2.99 Å, 4 Ge at 3.19 Å and 8 Sn (4 at 3.21 and 4 at 3.49 Å)", "Co": "2 Ge at 2.44 Å, 4 Sn (1 at 2.48, 2 at 2.59 and 1 at 2.60 Å), 2 Co at 2.62 Å and 1 Ca at 2.99 Å", "Sn": "4 Co (1 at 2.48, 2 at 2.59 and 1 at 2.60 Å), 2 Ge at 3.04 Å, 2 Ca at 3.21 and 3.49 Å and 5 Sn (1 at 3.21 and 4 at 3.42 Å)", "Ge": "4 Co at 2.44 Å, 4 Sn at 3.04 Å and 2 Ca at 3.19 Å"}, "lowest_mixture_of_other_formulas": [{"formula": "CoGe", "space_group": "Pnma", "share_of_atoms": 0.364, "formation_energy_eV_per_atom": -0.104, "structure_is_by_analogy": true}, {"formula": "CaSn2", "space_group": "R-3m", "share_of_atoms": 0.273, "formation_energy_eV_per_atom": -0.548, "structure_is_by_analogy": true}, {"formula": "Co", "share_of_atoms": 0.182}, {"formula": "Sn", "share_of_atoms": 0.182}], "energy_above_that_mixture_meV_per_atom": 66}, "structure": {"cell": {"a": 6.377, "c": 9.416}, "sites": [["Ca", "2a", 0, 0, 0], ["Co", "8i", 0.1766, 0.1766, 0.4293], ["Sn", "8i", 0.1781, 0.1781, 0.7051], ["Ge", "4c", 0, 0.5, 0]], "relaxed_in": "r²SCAN", "before_relaxation": {"source": "a calculated one from the Open Quantum Materials Database", "space_group": "I-42m", "cell": {"a": 6.424, "c": 9.52}, "sites": [["Ca", "2a", 0, 0, 0], ["Co", "8i", 0.1754, 0.1754, 0.4296], ["Sn", "8i", 0.1793, 0.1793, 0.7062], ["Ge", "4c", 0, 0.5, 0]]}}, "notes_on_the_results": {"notes": ["The formation energy is relative to fcc Ca, ferromagnetic fcc Co (lower in r²SCAN than its usual form), grey Sn and diamond Ge.", "The magnetic order is undecided, since the lowest states are too close to rank with confidence. DFT often gives a metal weak moments that the real one lacks, so this one's may not be real.", "Its states at the Fermi level have no value with spin–orbit coupling, since the ground state and the further runs with it and without it don't all have the same net moment, which may or may not be the coupling's doing."]}, "run_times": {"relaxation_and_ground_state": ["The learned potential PET-OMat, first guess at the structure, which DFT may not use (11 atoms): 13 s on 4 vCPUs (AMD EPYC).", "r²SCAN single point, 5 runs (11 atoms): from 18 s (200 k-points, light settings) to 76 s (200 k-points, spin-polarised, light settings) on 4 vCPUs (AMD EPYC), summing to 2.9 min.", "r²SCAN single point, 5 runs (spin-polarised): from 15 s (22 atoms, 100 k-points, light settings) to 40 s (11 atoms, 200 k-points, light settings) on 16 vCPUs (AMD EPYC), summing to 2.0 min.", "r²SCAN relaxation, 2 runs (11 atoms): 18 s (200 k-points, spin-polarised, 5 steps) and 21 s (8×8×8 k-mesh, 4 steps) on 16 vCPUs (AMD EPYC).", "r²SCAN single point with band energies (11 atoms, 8×8×8 k-mesh, bands at 114 k-points, spin-polarised): 42 s on 16 vCPUs (AMD EPYC).", "r²SCAN single point with density of states, 2 runs (11 atoms, 5×5×5 k-mesh, 10×10×10 k-mesh for the density of states, spin-polarised): 16 to 22 s each on 16 vCPUs (AMD EPYC).", "r²SCAN+SOC single point with density of states (11 atoms, 5×5×5 k-mesh, 10×10×10 k-mesh for the density of states): 59 s on 16 vCPUs (AMD EPYC).", "Together these used 93 vCPU-minutes."]}}